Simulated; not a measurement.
{"formula": "K4Nb6O17", "space_group": "Pnma", "property": "the optical frequencies, with the atoms that move in each", "method": {"name": "lattice dynamics at Γ, starting from the crystal as relaxed in revPBE+D3", "program": "our DFT code", "run_in": "revPBE+D3", "as_run": ["Our DFT code calculated the vibrations at Γ by perturbation theory in revPBE+D3, for the relaxed crystal."], "in_general": "The harmonic frequencies at the zone centre of the primitive cell are calculated in the ground state's own method and magnetic order, for a metal or an insulator. They leave out the longitudinal shift, anharmonicity and the rest of the zone, so they can't show that a crystal is stable. Against 15 or more crystals' measurements, r²SCAN's and HSE06's highest frequency was typically 2 or 3% off, more if soft. Our DFT code gives the force constants, or VASP the forces on displaced atoms, from which our own scripts take them. The scripts impose the crystal's symmetry and the acoustic sum rule, and find the modes."}, "notes": ["Our DFT code calculated the vibrations at Γ by perturbation theory in revPBE+D3, for the relaxed crystal."], "caution": "Some of these results are doubtful; see the notes after them.", "values": {"lowest_optical_vibration_at_Γ_in_cm⁻¹": 16, "highest_vibration_at_Γ_without_the_longitudinal_shift_in_cm⁻¹": 901}, "structure": {"cell": {"a": 33.143, "b": 7.846, "c": 6.511}, "sites": [["K", "4c", 0.0199, 0.25, 0.2118], ["K", "4c", 0.0832, 0.25, 0.672], ["K", "4c", 0.2179, 0.25, 0.3551], ["K", "4c", 0.2807, 0.25, 0.8513], ["Nb", "4c", 0.405, 0.25, 0.3615], ["Nb", "4c", 0.4515, 0.25, 0.8181], ["Nb", "8d", 0.1258, 0.0067, 0.2401], ["Nb", "8d", 0.1749, 0.0025, 0.7978], ["O", "4c", 0.0039, 0.25, 0.6255], ["O", "4c", 0.1202, 0.25, 0.2137], ["O", "4c", 0.1695, 0.25, 0.7801], ["O", "4c", 0.3422, 0.25, 0.2864], ["O", "4c", 0.38, 0.25, 0.7011], ["O", "4c", 0.4293, 0.25, 0.1097], ["O", "4c", 0.4549, 0.25, 0.5144], ["O", "8d", 0.0677, 0.5108, 0.3107], ["O", "8d", 0.1082, 0.5116, 0.9142], ["O", "8d", 0.1486, 0.0036, 0.5001], ["O", "8d", 0.1798, 0.5028, 0.0954], ["O", "8d", 0.2257, 0.523, 0.712]], "relaxed_in": "revPBE+D3", "starting_structure": "a measured one from the Crystallography Open Database"}, "notes_on_the_results": {"notes": ["Optical vibrations at Γ in cm⁻¹, each with the element that has the largest share of its kinetic energy: 16 (58% Nb), 21 (59% Nb), 22 (60% Nb), 22 (59% Nb), 29 (62% Nb), 30 (64% Nb), 39 (58% Nb), 43 (60% Nb), 57 (52% Nb), 67 (63% Nb), 68 (71% Nb), 68 (73% Nb), 68 (69% K), 69 (72% Nb), 70 (54% K), 70 (71% K), 74 (95% K), 75 (96% K), 75 (65% Nb), 76 (64% Nb), 76 (80% K), 76 (83% Nb), 77 (82% Nb), 77 (68% K), 81 (56% K), 81 (53% K), 82 (66% K), 85 (52% Nb), 85 (56% Nb), 87 (69% K), 87 (45% Nb), 89 (78% K), 90 (63% K), 90 (65% K), 92 (48% K), 93 (57% K), 93 (73% K), 93 (67% Nb), 94 (49% K), 96 (44% K), 99 (58% K), 99 (91% K), 99 (63% K), 99 (65% K), 102 (89% K), 104 (65% K), 104 (84% K), 104 (80% K), 105 (82% K), 106 (59% K), 108 (40% K), 109 (64% K), 110 (82% K), 111 (85% K), 111 (78% K), 111 (63% K), 111 (77% K), 112 (74% O), 112 (73% K), 114 (52% K), 115 (42% O), 115 (59% O), 116 (68% K), 120 (63% K), 120 (65% K), 120 (66% K), 122 (53% K), 125 (56% K), 126 (58% K), 128 (71% K), 131 (43% Nb), 131 (42% Nb), 132 (44% Nb), 133 (45% Nb), 137 (51% K), 138 (49% K), 138 (53% K), 139 (50% K), 143 (67% K), 144 (48% K), 144 (58% O), 146 (74% O), 147 (50% O), 150 (52% O), 151 (56% O), 153 (65% O), 154 (61% O), 154 (64% O), 155 (57% O), 157 (59% O), 158 (41% O), 158 (48% O), 159 (58% O), 166 (70% O), 166 (51% K), 167 (38% O), 167 (53% O), 167 (75% O), 167 (74% O), 169 (77% O), 173 (39% K), 179 (67% O), 179 (63% O), 180 (79% O), 181 (77% O), 182 (77% O), 184 (76% O), 185 (63% O), 186 (61% O), 186 (59% O), 186 (79% O), 188 (78% O), 188 (79% O), 195 (78% O), 197 (64% O), 200 (84% O), 200 (55% O), 200 (55% O), 201 (83% O), 203 (53% O), 203 (53% O), 204 (53% Nb), 204 (59% O), 204 (60% O), 206 (62% O), 207 (50% O), 209 (70% Nb), 209 (65% Nb), 209 (64% Nb), 209 (68% Nb), 209 (49% O), 211 (49% Nb), 213 (44% Nb), 214 (69% O), 218 (69% O), 218 (74% O), 221 (73% O), 223 (87% O), 223 (88% O), 227 (89% O), 227 (88% O), 234 (83% O), 235 (73% O), 236 (61% O), 237 (71% O), 238 (56% O), 238 (82% O), 238 (69% O), 239 (75% O), 240 (59% O), 241 (54% O), 249 (87% O), 250 (85% O), 258 (64% O), 259 (62% O), 259 (60% O), 259 (66% O), 259 (66% O), 259 (58% O), 259 (63% O), 259 (61% O), 262 (70% O), 262 (67% O), 263 (74% O), 263 (72% O), 270 (89% O), 270 (90% O), 270 (90% O), 270 (91% O), 278 (80% O), 279 (81% O), 280 (80% O), 280 (81% O), 284 (79% O), 285 (76% O), 285 (80% O), 285 (76% O), 293 (71% O), 293 (71% O), 294 (74% O), 294 (75% O), 298 (88% O), 298 (90% O), 300 (90% O), 300 (90% O), 303 (95% O), 303 (95% O), 303 (94% O), 304 (94% O), 309 (80% O), 309 (79% O), 311 (76% O), 311 (76% O), 323 (71% O), 324 (72% O), 324 (69% O), 324 (69% O), 338 (90% O), 339 (89% O), 339 (91% O), 339 (89% O), 357 (61% O), 358 (60% O), 363 (66% O), 363 (63% O), 364 (96% O), 365 (96% O), 366 (97% O), 367 (97% O), 373 (61% Nb), 374 (51% Nb), 375 (50% O), 375 (53% Nb), 381 (83% O), 384 (73% O), 385 (73% O), 385 (74% O), 386 (91% O), 386 (92% O), 387 (91% O), 387 (91% O), 411 (78% O), 411 (77% O), 412 (75% O), 412 (78% O), 429 (97% O), 429 (97% O), 430 (97% O), 430 (97% O), 439 (89% O), 440 (88% O), 440 (88% O), 441 (87% O), 448 (83% O), 452 (89% O), 452 (89% O), 452 (89% O), 484 (93% O), 484 (93% O), 484 (92% O), 484 (93% O), 486 (82% O), 486 (81% O), 489 (81% O), 490 (81% O), 507 (90% O), 510 (94% O), 510 (94% O), 511 (94% O), 511 (94% O), 514 (93% O), 515 (92% O), 517 (93% O), 519 (89% O), 521 (92% O), 526 (90% O), 527 (89% O), 534 (92% O), 535 (92% O), 537 (92% O), 537 (93% O), 549 (85% O), 550 (85% O), 550 (89% O), 550 (86% O), 551 (86% O), 556 (89% O), 557 (88% O), 557 (90% O), 558 (90% O), 563 (87% O), 564 (86% O), 564 (86% O), 575 (90% O), 576 (89% O), 582 (89% O), 582 (89% O), 591 (92% O), 591 (92% O), 591 (92% O), 592 (92% O), 626 (89% O), 626 (89% O), 627 (89% O), 627 (89% O), 628 (87% O), 629 (87% O), 630 (87% O), 630 (87% O), 678 (93% O), 705 (93% O), 705 (93% O), 707 (94% O), 756 (88% O), 756 (88% O), 779 (88% O), 779 (88% O), 795 (93% O), 811 (94% O), 811 (94% O), 812 (94% O), 838 (91% O), 856 (85% O), 856 (85% O), 859 (94% O), 859 (94% O), 861 (86% O), 861 (86% O), 862 (94% O), 862 (94% O), 868 (99% O), 868 (99% O), 868 (99% O), 868 (99% O), 881 (86% O), 881 (94% O), 881 (91% O), 886 (95% O), 886 (95% O), 895 (88% O), 901 (86% O). In a polar crystal these are the transverse frequencies.", "The lowest frequency is too near zero to tell whether the crystal would distort, since for such a vibration a real one under 20 cm⁻¹ can't be told from an imaginary one.", "Each element's frequency in cm⁻¹, if one of its atoms moved in every primitive cell, all in step, with the other atoms held, as a root mean square over sites and directions: K 121, Nb 299 and O 466. The root mean square of all the frequencies at Γ, with the three acoustic ones as zero, is 398 cm⁻¹."], "on_the_method": {"caveats": ["The lowest frequency is too near zero to tell whether the crystal would distort, since for such a vibration a real one under 20 cm⁻¹ can't be told from an imaginary one."]}}, "run_times": {"this_calculation": ["Our DFT code, revPBE+D3 DFPT Γ-point phonons with their ground state (108 atoms, 12 k-points): 56 min on 16 vCPUs (AMD EPYC)."]}}